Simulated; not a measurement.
{"formula": "MgTiZn3", "space_group": "P-1", "property": "orbital make-up of the electronic states", "method": {"name": "r²SCAN, with Löwdin's projections of the states", "program": "our DFT code", "known_error": "In our tests on 61 crystals, our DFT code and VASP agreed within 0.05 eV on a centre and 1 point on a share nine times in ten, but another choice of orbitals often changes a share by 10 to 60% of itself, and typically moves a centre by 0.1 eV, or by 0.3 for an early metal's d and 0.7 for a metal's p."}, "notes": ["Our DFT code projects the states on free atoms' orbitals, made orthogonal by Löwdin's method, and our own script averages over energy, so counts and shares are approximate.", "A shell's centre is the mean energy of the middle 80% of its filled states, over all its element's atoms, and its marks are the means around their 10% and 90% points. Its count includes its share of the bonds, so a formally empty shell has one too.", "In our tests against measurement (in arXiv:1505.05245 and arXiv:2007.11150), r²SCAN put the d states of Zn and Cd 1.6 to 3.2 eV too high.", "Energies are from the Fermi level, and states are counted down to −17 eV. A shell may have gaps between its marks, so its centre is a mean and needn't be a level. Weight in a distant band can pull a mark far out, and the centre too.", "Densities of states are of both spins, and are converged to about 5%, except beside narrow peaks and in dips. Those at the Fermi level are averaged over about 0.1 eV, so beside a steep edge they take in its tail.", "The remaining notes are on the crystal's structure and ground state.", "r²SCAN can give a metal moments that are too large, or that the real one lacks, and can choose the wrong order."], "caution": "Some of these results are doubtful; see the notes after them.", "values": {"filled_shells": {"Ti 3d": {"electrons_per_atom": 3.3, "centre_eV": -1.52, "lower_mark_eV": -4.4, "upper_mark_eV": -0.3}, "Zn 3d": {"electrons_per_atom": 10.0, "centre_eV": -7.74, "lower_mark_eV": -8.2, "upper_mark_eV": -7.4}}, "states_at_the_fermi_level_per_eV_per_atom": 0.44, "mean_states_per_eV_per_atom_in_ranges_from_the_fermi_level": {"−1.5 to 0 eV": 0.46, "−0.3 to 0 eV": 0.43, "0 to 0.3 eV": 0.47, "0 to 1.5 eV": 0.62}, "shares_at_the_fermi_level_percent": {"Ti 3d": 57, "Zn 3d": 1, "the rest": 41}, "states_at_the_fermi_level_per_eV_per_atom_of_its_element": {"Ti 3d": 1.26, "Zn 3d": 0.01}}, "structure": {"cell": {"a": 4.462, "b": 5.552, "c": 6.712, "alpha": 97.68, "beta": 104.8, "gamma": 94.97}, "sites": [["Mg", "2i", 0.1418, 0.4228, 0.2158], ["Ti", "2i", 0.3182, 0.8642, 0.5903], ["Zn", "2i", 0.0609, 0.9208, 0.1874], ["Zn", "2i", 0.2761, 0.3587, 0.6253], ["Zn", "2i", 0.4631, 0.7669, 0.001]], "relaxed_in": "r²SCAN", "starting_structure": "a calculated one from the Alexandria database"}, "ground_state": {"method": "r²SCAN", "program": "our DFT code", "energy_above_hull_meV_per_atom": 139, "magnetic_order": "antiferromagnetic", "kind_of_order_is_decided_in_this_method": false}, "notes_on_the_results": {"notes": ["Within 1.5 eV of the Fermi level the density of states, per eV and atom and averaged over about 0.1 eV, is highest (0.74) at +0.60 eV. Within 1.5 eV of the Fermi level it is lowest (0.36) at −0.50 eV.", "The rest of the states lies in shells that aren't named, such as most elements' outer s, or in no orbital, as between the atoms. At the Fermi level it is so large that the named shells are a poor description. Most metals' empty p shells aren't projected on, so their neighbours' counts and shares take in part of that weight.", "The remaining notes are on the crystal's structure and ground state.", "The crystal's relaxation began in space group C2/m with 10 atoms in the primitive cell, and didn't keep that symmetry.", "The magnetic order is undecided, since the lowest states are too close to rank with confidence.", "The pattern of the opposed spins is in doubt, since the order that was lowest in rougher runs seems to lack a change of structure by which the ground state gained.", "Against the structure on which the magnetic orders were first compared, the lowest one's relaxation strains the crystal by up to 7.1% and shifts atoms by up to 0.19 Å."]}, "run_times": {"this_property": ["Our DFT code, r²SCAN single point with density of states (20 atoms, 180 k-points, 990-point k-mesh for the density of states, spin-polarised): 7.3 min on 16 vCPUs (Intel Xeon)."]}}